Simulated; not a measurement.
{"formula": "Cu2HgI4", "space_group": "P-42m", "property": "second-order optical susceptibility", "method": {"name": "r²SCAN perturbation theory to third order, for the electrons at low frequency with the ions held, on the structure from r²SCAN+rVV10", "program": "The DFT code, with our own scripts for the figures over directions", "known_error": "The error of these figures isn't known, since our tests against measurement counted no such run."}, "notes": ["The response has local fields but no excitons, and keeps r²SCAN's own gap, which is about 0.6 eV on its k-mesh, though a mesh can miss the band edges.", "Copper's filled 3d levels lie too high in r²SCAN, which often makes the gap far too narrow, so the electrons' response may be several times too large.", "A direction in square brackets is a lattice vector's.", "The values leave out spin–orbit coupling.", "The remaining notes are on the crystal's structure and ground state.", "r²SCAN binds monovalent Cu in halides too weakly against divalent Cu and the metal, by 0.3 to 0.5 eV for each Cu atom in our tests against measurement. So it makes the real CuCl, CuBr and CuI unstable, and halides with less Cu too stable.", "r²SCAN+rVV10 puts Cu's and Ag's filled d levels too high, so such a compound's gap is typically 1 to 2 eV too narrow, and can close.", "With spin–orbit coupling a gap in r²SCAN+rVV10 is usually too narrow, so it needn't be nearer the real one than the gap without."], "caution": "Some of these results are doubtful; see the notes after them.", "values": {"powder_d_pm_per_V": null, "largest_d_with_pump_and_harmonic_polarised_alike_pm_per_V": null}, "structure": {"cell": {"a": 6.037, "c": 6.227}, "sites": [["Cu", "2e", 0.5, 0, 0], ["Hg", "1b", 0.5, 0.5, 0.5], ["I", "4n", 0.2308, 0.2308, 0.2371]], "relaxed_in": "r²SCAN+rVV10", "starting_structure": "a calculated one from the Materials Project"}, "ground_state": {"method": "r²SCAN+rVV10", "program": "dft", "energy_above_hull_meV_per_atom": 10, "magnetic_order": "none"}, "notes_on_the_results": {"notes": ["This run failed a check, so its figures are only in these notes, as calculated, and aren't given as values. In r²SCAN+rVV10 the least direct gap is only 0.66 eV, under our limit of 0.7 eV, below which a response of third order depends strongly on the gap, and may not be converged.", "d = χ⁽²⁾/2 in pm/V, with x, y and z along a, b and c: d₁₄ = −86.7, and symmetry gives the rest.", "Kurtz and Perry's root mean square over orientations, as for a powder, is 73.3 pm/V. With the pump and its harmonic polarised alike, d reaches 100 pm/V, along [111].", "The electrons' refractive index at low frequency is 2.536 for light polarised across c and 2.622 along it. Miller's ratio, the powder's d over the cube of the mean susceptibility of 5.58, is 0.422 pm/V. The run bounds its own numerical error at 0.08 pm/V in an entry of d."]}, "run_times": {"this_property": ["r²SCAN DFPT Raman tensors and χ⁽²⁾ with their ground state (7 atoms, 4×4×4 k-mesh, 9×9×9 k-mesh for the density and further k-points of its own for the field's response): 15 min on 16 vCPUs (Intel Xeon)."]}}